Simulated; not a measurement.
{"material": "amorphous SiO₂", "defect": "Eu in place of Si", "method": "These results are calculated by density functional theory, in the hybrid HSE06 unless a key names another functional. The film is modelled by 6 periodic cells, with no surface, which were chosen from 12 for a low energy, a wide gap and few dangling bonds. First the learned potential PET-MAD-S 1.6 quenched them from the melt at about 80 K/ps, with springs to keep hot anions from pairing. r²SCAN then aged each by keeping whichever of over 100 local disturbances lowered it, and r²SCAN+rVV10 relaxed it to zero stress. Plain r²SCAN then relaxed its atoms once more. Each site is a random Si atom of a cell. The film only relaxes about the defect, and isn't melted or annealed with it, so an impurity that was there during growth may be bonded otherwise. Our plane-wave PAW DFT code relaxed each charge at fixed volume and spin, first in r²SCAN (500 eV) from distorted starts and from the neighbouring charges' structures, and then in HSE06 (450 eV) from the best of those, at the k-point (¼, ¼, ¼), with Γ too for the band edges. Spin–orbit coupling and zero-point motion are left out. Charged cells have Kumagai and Oba's correction, and vertical levels that of Gake et al., both in our own code, with the film's dielectric constants from perturbation theory in r²SCAN, at Γ in one to three of its cells.", "known_error": "In our tests, mostly on vacancies, H and main-group guests in oxides and nitrides, a site's thermodynamic level in HSE06 moved by 0.05 eV in VASP at the same structures (root mean square), by 0.2 in a cell four times as large, and by 0.2 with 60% more starts, which moved a mean of six sites by 0.1. Most hardly moved, and a few by 1 eV or more. Those starts moved HSE06's vertical levels by 0.4 eV, and formation energies in both HSE06 and r²SCAN by 0.2, apart from two sites in Si₃N₄. Where we compared them, HSE06's gaps of such cells lay from about 1.5 eV under measured ones (SiO₂ and AlN) to about 1 over (Nb₂O₅), so whether a level near an edge is in a real film's gap isn't settled.", "check_against_measurements": "In HSE06, eleven vertical levels in amorphous oxides were 0.9 eV from measured absorption, photoemission and detrapping energies (root mean square), which misses our bar of 0.6, though an absorption also has the attraction that these leave out. The error in a change was 1.2 eV, against 2.1 for predicting none. HSE06's thermodynamic levels in two silicate glasses failed against redox potentials in melts: under 80% of pairs were in order, and changes were worse than predicting none. A melt compensates each charge and these cells don't, and the errors follow the defect's charge, by about 1 eV for each unit.", "warnings": ["Where a relaxed state has an unpaired hole on the film's anions, its spin was only tried parallel to the 4f shell's.", "Some of these results are doubtful; see the notes after them."], "definitions": "A level is the Fermi level at which two relaxed charges are equal in energy, whatever barrier lies between them. A vertical level keeps the atoms of its first charge, and has no attraction between electron and hole. Each method's edges are its own highest filled and lowest empty levels of the same cell with nothing added. They can be tail states, and they and the film's own traps can lie on the miscoordinated atoms that a fast quench leaves. U is the level at which a charge gains an electron less that at which it loses one. It is given only at sites where every carrier is on or beside the defect, and the spin on the Eu changes in both steps with no bond between anions made or broken, so its mean needn't be the difference of the mean levels. A carrier counts as spread if under about half of it lies in a sphere of 15 atoms' volume. So small a cell can't hold a shallow, hydrogen-like state. A state with no unpaired electron is spin-restricted. Each method has its own state of each charge, which is the lowest that it found, except that one with a spread carrier has to be 0.7 eV lower to count, and one with a carrier trapped elsewhere 0.5 eV. Charges that weren't tried can be lower, as the film itself can trap further carriers. A bond is any contact within 0.45 Å of the covalent radii's sum that no third atom bridges at over 80°. Formation energies have the Fermi level at the method's own valence edge, and exchange atoms with distorted bcc Eu and Si. They leave out what the glass itself gained, where undoing the defect shows a gain. If the Eu held all the change, its formal valence would be the charge plus 4.", "charges_tried": ["0", "−1", "−2"], "sites": 6, "levels": [{"charges": "0/−1", "above_valence_edge_in_hse06_ev": {"mean": 2.31, "standard_deviation": 0.21, "sites": 6}, "below_conduction_edge_in_hse06_ev": {"mean": 5.18, "standard_deviation": 0.22, "sites": 6}, "above_valence_edge_by_site_in_hse06_ev": [2.06, 2.54, 2.28, 2.39, 2.08, 2.51], "above_valence_edge_where_all_carriers_are_on_or_beside_the_defect_in_hse06_ev": {"mean": 2.27, "standard_deviation": 0.21, "sites": 5}, "above_valence_edge_in_r2scan_ev": {"mean": 1.59, "standard_deviation": 0.2, "sites": 6}, "notes_on_hse06": ["At 5 of the 6 sites the spin changes on the atoms beside the Eu, and hardly on the Eu itself.", "At 1 of the 6 sites a carrier lies mainly on the film's atoms beyond the defect's first neighbours at charge 0, in a trap that the film has anyway or that the defect made."]}, {"charges": "−1/−2", "above_valence_edge_in_hse06_ev": {"mean": 7.0, "standard_deviation": 0.38, "sites": 6}, "below_conduction_edge_in_hse06_ev": {"mean": 0.49, "standard_deviation": 0.37, "sites": 6}, "above_valence_edge_by_site_in_hse06_ev": [7.39, 6.92, 7.24, 7.12, 7.02, 6.3], "above_valence_edge_in_r2scan_ev": {"mean": 5.86, "standard_deviation": 0.33, "sites": 6}}], "vertical_levels": [{"from_charge": "0", "to_charge": "−1", "above_valence_edge_in_hse06_ev": {"mean": 4.43, "standard_deviation": 0.18, "sites": 5}, "below_conduction_edge_in_hse06_ev": {"mean": 3.07, "standard_deviation": 0.2, "sites": 5}, "above_valence_edge_by_site_in_hse06_ev": [4.24, 4.51, 4.66, 4.48, 4.25, null], "notes_on_hse06": ["At 1 of the 6 sites there is no value, as a carrier lay away from the defect, the orbital nearest the gap wasn't the defect's, the changed state wasn't found on it, or a calculation failed. The mean leaves such sites out."]}, {"from_charge": "−1", "to_charge": "0", "above_valence_edge_in_hse06_ev": {"mean": 1.05, "standard_deviation": 0.12, "sites": 5}, "below_conduction_edge_in_hse06_ev": {"mean": 6.44, "standard_deviation": 0.12, "sites": 5}, "above_valence_edge_by_site_in_hse06_ev": [1.06, 1.08, 1.01, 1.22, 0.9, null], "notes_on_hse06": ["At 1 of the 6 sites there is no value, as a carrier lay away from the defect, the orbital nearest the gap wasn't the defect's, the changed state wasn't found on it, or a calculation failed. The mean leaves such sites out."]}, {"from_charge": "−1", "to_charge": "−2", "above_valence_edge_in_hse06_ev": {"mean": 8.1, "standard_deviation": 0.3, "sites": 6}, "below_conduction_edge_in_hse06_ev": {"mean": -0.61, "standard_deviation": 0.29, "sites": 6}, "above_valence_edge_by_site_in_hse06_ev": [8.39, 8.1, 8.26, 8.24, 8.1, 7.53], "notes_on_hse06": ["At all 6 sites it lies within the conduction band."]}, {"from_charge": "−2", "to_charge": "−1", "above_valence_edge_in_hse06_ev": {"mean": 5.7, "standard_deviation": 0.38, "sites": 6}, "below_conduction_edge_in_hse06_ev": {"mean": 1.79, "standard_deviation": 0.37, "sites": 6}, "above_valence_edge_by_site_in_hse06_ev": [6.03, 5.62, 6.01, 5.79, 5.79, 4.99]}], "states_in_hse06": [{"charge": "0", "sites_by_where_its_carriers_lie": {"on or beside the defect": 5, "some trapped elsewhere in the film": 1}, "sites_where_it_is_the_lowest_of_the_charges_tried_somewhere_in_the_gap": 6, "sites_by_unpaired_electrons": {"7": 6}, "sites_by_element_with_most_spin": {"Eu": 6}, "the_guests_spin_and_bonds_are_of": "the 5 of these sites with no carrier elsewhere", "spin_on_the_added_Eu_where_the_state_has_unpaired_electrons": {"mean": 6.0, "standard_deviation": 0.01, "sites": 5}, "bonds_of_the_added_Eu": {"O": {"mean_number": 5.4, "mean_length_angstrom": 2.34}}, "formation_energy_in_r2scan_ev": {"mean": 3.95, "standard_deviation": 0.46, "sites": 6}}, {"charge": "−1", "sites_by_where_its_carriers_lie": {"on or beside the defect": 6}, "sites_where_it_is_the_lowest_of_the_charges_tried_somewhere_in_the_gap": 6, "sites_by_unpaired_electrons": {"6": 6}, "sites_by_element_with_most_spin": {"Eu": 6}, "spin_on_the_added_Eu_where_the_state_has_unpaired_electrons": {"mean": 6.01, "standard_deviation": 0.01, "sites": 6}, "bonds_of_the_added_Eu": {"O": {"mean_number": 5.0, "mean_length_angstrom": 2.3}}, "formation_energy_in_r2scan_ev": {"mean": 5.53, "standard_deviation": 0.42, "sites": 6}}, {"charge": "−2", "sites_by_where_its_carriers_lie": {"on or beside the defect": 6}, "sites_where_it_is_the_lowest_of_the_charges_tried_somewhere_in_the_gap": 6, "sites_by_unpaired_electrons": {"7": 6}, "sites_by_element_with_most_spin": {"Eu": 6}, "spin_on_the_added_Eu_where_the_state_has_unpaired_electrons": {"mean": 6.93, "standard_deviation": 0.01, "sites": 6}, "bonds_of_the_added_Eu": {"O": {"mean_number": 5.0, "mean_length_angstrom": 2.44}}, "formation_energy_in_r2scan_ev": {"mean": 11.39, "standard_deviation": 0.7, "sites": 6}}], "film": {"cells": 6, "atoms_in_a_cell": {"O": 72, "Si": 36}, "atoms_of_all_its_cells_by_number_of_bonds_in_r2scan": {"O": {"2": 432}, "Si": {"4": 216}}, "density_in_r2scan_rvv10_g_per_cm3": 2.26, "static_dielectric_constant_in_r2scan": 3.8, "electronic_dielectric_constant_in_r2scan": 2.14, "gap_in_hse06_ev": 7.49, "gap_in_r2scan_ev": 6.37, "cells_found_to_trap_one_hole_stably_with_nothing_added_in_hse06": "2 of 6", "cells_found_to_trap_one_electron_stably_with_nothing_added_in_hse06": "1 of 6"}, "notes_on_the_results": {"warnings": ["HSE06 often shares a hole between two O in silica, as at five of our six sites of Al there, where spin resonance finds it on one."]}, "run_times": ["a batch of r²SCAN relaxations in our DFT code, 74 runs (108 atoms): 15 to 1,194 s each on 16 vCPUs (AMD EPYC, Intel Xeon).", "a batch of r²SCAN single points in our DFT code, 6 runs (108 atoms): 9 to 12 s each on 16 vCPUs (AMD EPYC).", "a batch of HSE06 relaxations in our DFT code, 30 runs (108 atoms): 73 to 2,329 s each on 16 vCPUs (AMD EPYC, Intel Xeon).", "a batch of HSE06 single points in our DFT code, 12 runs (108 atoms): 28 to 3,195 s each on 16 vCPUs (AMD EPYC, Intel Xeon)."]}